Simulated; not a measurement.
{"formula": "Cs2NbBr4F2", "space_group": "C2/m", "property": "orbital make-up of the electronic states", "method": {"name": "r²SCAN+rVV10, with Löwdin's projections of the states", "program": "our DFT code", "known_error": "In our tests on 61 crystals, our DFT code and VASP agreed within 0.05 eV on a centre and 1 point on a share nine times in ten, but another choice of orbitals often changes a share by 10 to 60% of itself, and typically moves a centre by 0.1 eV, or by 0.3 for an early metal's d and 0.7 for a metal's p."}, "notes": ["Our DFT code projects the states on free atoms' orbitals, made orthogonal by Löwdin's method, and our own script averages over energy, so counts and shares are approximate.", "A shell's centre is the mean energy of the middle 80% of its filled states, over all its element's atoms, and its marks are the means around their 10% and 90% points. Its count includes its share of the bonds, so a formally empty shell has one too.", "What a shell has below the lowest energy that is counted, as in the 2s bands of N, O and F, is left out, so its count can be short.", "Energies are from the valence-band top, and states are counted down to −12 eV, or −17 for Cs 5p. A shell may have gaps between its marks, so its centre is a mean and needn't be a level. Weight in a distant band can pull a mark far out, and the centre too.", "The shares of the highest filled and the lowest empty state are means over any states that are degenerate with them. Those within 0.3 eV can differ, since a flatter band nearby can outweigh that state.", "The rest of the states lies in shells that aren't named, such as most elements' outer s, or in no orbital, as between the atoms. Most metals' empty p shells aren't projected on, so their neighbours' counts and shares take in part of that weight.", "The empty d shell of Cs isn't projected on, so the other atoms' shares take in part of that weight.", "These states are calculated without spin–orbit coupling, which would split Br 4p and Cs 5p.", "The remaining notes are on the crystal's structure and ground state.", "Without a U, the gap in r²SCAN+rVV10 of a compound with moments on an open d shell can be several times too narrow.", "r²SCAN+rVV10 can choose the wrong magnetic order, or give one to a crystal that really has none."], "values": {"filled_shells": {"Cs 5p": {"electrons_per_atom": 6.0, "centre_eV": -8.05, "lower_mark_eV": -8.2, "upper_mark_eV": -7.6}, "Nb 4d": {"electrons_per_atom": 3.0, "centre_eV": -3.86, "lower_mark_eV": -6.8, "upper_mark_eV": 0.0}, "Br 4p": {"electrons_per_atom": 5.5, "centre_eV": -2.81, "lower_mark_eV": -4.2, "upper_mark_eV": -2.0}, "F 2p": {"electrons_per_atom": 5.5, "centre_eV": -5.92, "lower_mark_eV": -7.3, "upper_mark_eV": -5.2}}, "shares_within_0.3_eV_of_the_valence_band_top_percent": {"Nb 4d": 67, "Br 4p": 29, "the rest": 4}, "shares_within_0.3_eV_of_the_conduction_band_bottom_percent": {"Nb 4d": 75, "F 2p": 13, "Br 4p": 8, "the rest": 4}, "shares_of_the_highest_filled_state_percent": {"Nb 4d": 65, "Br 4p": 32, "the rest": 3}, "shares_of_the_lowest_empty_state_percent": {"Nb 4d": 75, "F 2p": 13, "Br 4p": 6, "the rest": 6}}, "structure": {"cell": {"a": 9.865, "b": 10.727, "c": 7.298, "beta": 132.2}, "sites": [["Cs", "4g", 0, 0.2109, 0], ["Nb", "2c", 0, 0, 0.5], ["Br", "4h", 0, 0.2444, 0.5], ["Br", "4i", 0.288, 0, 0.9741], ["F", "4i", 0.1468, 0, 0.4169]], "relaxed_in": "r²SCAN+rVV10", "starting_structure": "a calculated one, made by putting other elements into a structure from the Materials Project or the Crystallography Open Database and relaxing it with the learned potential PET-OMat"}, "ground_state": {"method": "r²SCAN+rVV10", "program": "our DFT code", "energy_above_hull_meV_per_atom": 3, "magnetic_order": "antiferromagnetic"}, "notes_on_the_results": {"notes": ["The highest energy at which Cs 5p holds most of the states is −7.90 eV, and the next band begins 0.55 eV above that."]}, "run_times": {"this_property": ["Our DFT code, r²SCAN+rVV10 single point with density of states (18 atoms, 48 k-points, 320-point k-mesh for the density of states, spin-polarised): 97 s on 16 vCPUs (Intel Xeon)."]}}